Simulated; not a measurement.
{"formula": "Y3In3ZrTe8", "space_group": "R-3m", "property": "phonon spectrum", "method": {"name": "harmonic phonons by finite displacements in r²SCAN+rVV10", "program": "The DFT code for the forces and phonopy 4.13 for the interpolation, with our own scripts for the force constants and sums", "known_error": "In our tests on crystals that r²SCAN makes metals without moments, the entropy at 298 K was typically 2% from the measured one and at worst 13% too low (13 crystals), the highest optical frequency at Γ, without any longitudinal shift, typically 4% and at worst 14% (14), and the zone's boundary wasn't tested."}, "notes": ["The force constants are from frozen waves at 4 distinct wavevectors, on a superlattice that is at least 17 Å across. The softest waves were calculated again with more k-points.", "The electrons are smeared by 0.15 eV, which weakens any anomaly that comes from the Fermi surface.", "The sums over the modes are given whether or not the crystal survives to each temperature, and leave out anharmonicity, thermal expansion and the electrons' part.", "The k-points can move a metal's low modes far: in our tests a denser mesh raised one by half in one metal, and made a large imaginary one real in another.", "An instability that the Fermi surface causes between the calculated wavevectors could be missed, as could a weak one to a uniform strain.", "The Debye temperature is that of a Debye spectrum with the same mean frequency, and can lie far from the usual one, which rests on the sound waves.", "The dispersion's lines are in the reciprocal axes of the conventional cell, and run from Γ up to the wave that doubles the primitive cell. A point with * is interpolated, which is least sure for the lowest branches, and can make a real mode imaginary.", "Wavevectors q are in the reciprocal axes of the conventional cell.", "The values leave out spin–orbit coupling."], "caution": "Some of these results are doubtful; see the notes after them.", "structure": {"cell": {"a": 8.588, "c": 23.885}, "sites": [["Y", "9d", 0.5, 0, 0.5], ["In", "9e", 0.5, 0, 0], ["Zr", "3b", 0, 0, 0.5], ["Te", "6c", 0, 0, 0.2418], ["Te", "18h", 0.1601, 0.8399, 0.5732]], "relaxed_in": "r²SCAN+rVV10", "starting_structure": "a calculated one from the Alexandria database"}, "values": {"has_imaginary_modes": false, "highest_frequency_cm-1": 201, "optical_frequencies_at_gamma_cm-1": [37, 42, 42, 44, 50, 50, 52, 52, 68, 70, 70, 74, 74, 74, 83, 94, 94, 96, 96, 99, 99, 99, 103, 106, 106, 108, 119, 120, 120, 120, 120, 122, 129, 129, 136, 136, 146, 146, 174, 174, 176, 193], "frequencies_at_zone_boundary_cm-1": {"q = (0, 1/2, 1)": [23, 32, 34, 36, 45, 50, 51, 51, 53, 56, 58, 62, 64, 70, 73, 76, 80, 83, 85, 87, 94, 94, 100, 100, 103, 103, 105, 106, 107, 118, 119, 120, 120, 126, 134, 136, 146, 152, 153, 158, 163, 166, 166, 173, 178], "q = (0, 0, 3/2)": [33, 33, 44, 45, 48, 48, 55, 55, 64, 64, 64, 64, 66, 66, 67, 69, 71, 83, 90, 90, 93, 95, 95, 96, 96, 97, 99, 99, 100, 119, 119, 121, 124, 124, 126, 128, 129, 136, 136, 146, 146, 182, 182, 185, 201], "q = (1/2, 0, 1/2)": [42, 44, 47, 51, 52, 52, 54, 56, 56, 60, 61, 61, 66, 67, 70, 72, 73, 76, 77, 85, 89, 96, 97, 98, 98, 101, 105, 106, 108, 118, 118, 119, 121, 125, 133, 136, 146, 153, 154, 156, 163, 167, 169, 179, 181]}, "dispersion_cm-1": {"(ζ, 0, 0)": {"ζ = 0": [0, 0, 0, 37, 42, 42, 44, 50, 50, 52, 52, 68, 70, 70, 74, 74, 74, 83, 94, 94, 96, 96, 99, 99, 99, 103, 106, 106, 108, 119, 120, 120, 120, 120, 122, 129, 129, 136, 136, 146, 146, 174, 174, 176, 193], "ζ = 3/4*": [31, 37, 42, 45, 50, 50, 50, 53, 54, 58, 61, 62, 66, 68, 69, 72, 77, 80, 89, 89, 90, 95, 96, 97, 99, 100, 102, 102, 107, 119, 119, 121, 122, 123, 130, 135, 137, 140, 146, 146, 151, 175, 178, 182, 191], "ζ = 3/2": [23, 32, 34, 36, 45, 50, 51, 51, 53, 56, 58, 62, 64, 70, 73, 76, 80, 83, 85, 87, 94, 94, 100, 100, 103, 103, 105, 106, 107, 118, 119, 120, 120, 126, 134, 136, 146, 152, 153, 158, 163, 166, 166, 173, 178]}, "(ζ, ζ, 0)": {"ζ = 0": [0, 0, 0, 37, 42, 42, 44, 50, 50, 52, 52, 68, 70, 70, 74, 74, 74, 83, 94, 94, 96, 96, 99, 99, 99, 103, 106, 106, 108, 119, 120, 120, 120, 120, 122, 129, 129, 136, 136, 146, 146, 174, 174, 176, 193], "ζ = 1/3*": [36, 37, 41, 48, 49, 51, 53, 54, 55, 58, 59, 62, 63, 66, 73, 73, 75, 77, 84, 88, 89, 96, 96, 101, 101, 103, 104, 104, 106, 118, 119, 119, 120, 133, 133, 134, 145, 157, 158, 163, 163, 167, 169, 169, 173], "ζ = 1/2": [23, 32, 34, 36, 45, 50, 51, 51, 53, 56, 58, 62, 64, 70, 73, 76, 80, 83, 85, 87, 94, 94, 100, 100, 103, 103, 105, 106, 107, 118, 119, 120, 120, 126, 134, 136, 146, 152, 153, 158, 163, 166, 166, 173, 178]}, "(0, 0, ζ)": {"ζ = 0": [0, 0, 0, 37, 42, 42, 44, 50, 50, 52, 52, 68, 70, 70, 74, 74, 74, 83, 94, 94, 96, 96, 99, 99, 99, 103, 106, 106, 108, 119, 120, 120, 120, 120, 122, 129, 129, 136, 136, 146, 146, 174, 174, 176, 193], "ζ = 3/4*": [22, 22, 31, 41, 50, 50, 51, 51, 53, 53, 54, 69, 69, 71, 72, 72, 72, 84, 93, 93, 96, 96, 98, 98, 98, 100, 101, 101, 102, 119, 119, 120, 122, 122, 123, 129, 129, 136, 136, 146, 146, 178, 178, 180, 197], "ζ = 3/2": [33, 33, 44, 45, 48, 48, 55, 55, 64, 64, 64, 64, 66, 66, 67, 69, 71, 83, 90, 90, 93, 95, 95, 96, 96, 97, 99, 99, 100, 119, 119, 121, 124, 124, 126, 128, 129, 136, 136, 146, 146, 182, 182, 185, 201]}}, "density_of_states": {"bin_width_cm-1": 20, "percent_of_modes": [0, 5, 19, 15, 16, 16, 11, 9, 8, 2, 0]}, "mean_frequency_cm-1": 98, "mean_frequency_by_element_cm-1": {"Y": 130, "In": 61, "Zr": 131, "Te": 96}, "debye_temperature_of_the_mean_frequency_K": 188, "widest_gap_cm-1": 8, "branch_groups": [{"branches": 29, "range_cm-1": [0, 109], "kinetic_energy_percent": {"Te": 59, "In": 30}}, {"branches": 16, "range_cm-1": [117, 201], "kinetic_energy_percent": {"Te": 44, "Y": 41, "Zr": 14}}], "zero_point_energy_meV_per_atom": 18.2, "vibrational_free_energy_meV_per_atom": {"50 K": 17, "100 K": 9, "200 K": -22, "298 K": -65, "600 K": -240, "1000 K": -533}, "vibrational_entropy_J_per_K_mol_atoms": {"50 K": 8.9, "100 K": 21.2, "200 K": 36.8, "298 K": 46.4, "600 K": 63.7, "1000 K": 76.4}, "isochoric_heat_capacity_J_per_K_mol_atoms": {"50 K": 13.8, "100 K": 20.8, "200 K": 23.8, "298 K": 24.4, "600 K": 24.8, "1000 K": 24.9}, "isochoric_specific_heat_at_298_K_J_per_g_K": 0.212, "mean_on_site_force_constant_N_per_m": {"Y": 99, "In": 28, "Zr": 104, "Te": 77}, "rms_displacement_along_one_axis_at_298_K_Å": {"Y": 0.105, "In": 0.148, "Zr": 0.107, "Te": 0.106}, "rms_displacement_along_one_axis_at_0_K_Å": {"Y": 0.043, "In": 0.051, "Zr": 0.043, "Te": 0.04}, "rms_displacement_by_axis_at_298_K_Å": {"Y": {"c": 0.115, "perpendicular to c": 0.099}, "In": {"c": 0.142, "perpendicular to c": 0.151}, "Zr": {"c": 0.109, "perpendicular to c": 0.106}, "Te": {"c": 0.11, "perpendicular to c": 0.104}}}, "ground_state": {"method": "r²SCAN+rVV10", "program": "dft", "energy_above_hull_meV_per_atom": 32, "magnetic_order": "none"}, "notes_on_the_results": {"notes": ["The zone's boundary is listed only where a wave doubles the cell. The softest mode there has 53% of its kinetic energy on Te, 30% on In and 17% on Y. In moves furthest.", "It's calculated as a metal, without LO–TO splitting, so if the real crystal has a gap, the top of each band of modes may be too low.", "The remaining notes are on the crystal's structure and ground state.", "The ground state's bands, in r²SCAN+rVV10, touch or overlap only slightly, and that functional can close a real gap."]}, "run_times": {"this_property": ["r²SCAN+rVV10 single point, 64 runs: from 14 s (15 atoms, 128 k-points) to 4.4 min (30 atoms, 200 k-points) on 16 vCPUs (AMD EPYC), summing to 99 min.", "phonopy, phonon spectrum and thermal properties from given force constants (15 atoms): 2 s on 4 vCPUs (AMD EPYC).", "phonopy, phonon density of states from given force constants (15 atoms): 2 s on 4 vCPUs (AMD EPYC).", "phonopy, phonon dispersion from given force constants (15 atoms): 2 s on 4 vCPUs (AMD EPYC).", "Together these used 27 vCPU-hours."]}}